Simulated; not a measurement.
{"series": "XPS lines: one dangling bond's passivants (at H127, a dangling bond on Si, backed by three O) in a stack of SiO₂ on strained Si₀.₇₅Ge₀.₂₅(110), by the passivant", "what_changes": "the passivant. The atom with the hole differs too, as each member says", "about": "These values are gathered from the members' own records, and the series may have further members that aren't given here. A pair of members is compared in the methods that have both. The methods disagree on it if two put it in opposite orders, each by more than any stated margin, and it's otherwise too close to tell if one is within that margin. Signs are counted likewise. A percentage is null where the mean size is within the margin. Agreement between methods doesn't show that they're right.", "quantities": [{"quantity": "the change that the defect makes in an atom's O 1s binding energy, in eV, with the defect in charge 0", "methods_and_checks": ["XPS binding energies by ΔSCF in VASP 6.6.1, with plane waves to 420 eV and PAW potentials, in the screened hybrid HSE06, the meta-GGA r²SCAN and the GGA PBEsol, each self-consistent. A binding energy is the total energy with one core electron taken from one atom, less the ground state's, with the atoms held. The valence electrons relax about the hole. The hole is spherical and has no spin, and the other core electrons are frozen, so there are no multiplets, spin–orbit splittings, satellites or widths. The structures were relaxed beforehand in our DFT code's HSE06. The runs have the one k-point (¼, ¼, ¼). The electron leaves the cell, and the hole's periodic images are removed by this study's own solution of Komsa and Pasquarello's model, with the layers' calculated optical permittivities. That leaves a lone hole at its nearest interface, with the thick layer on each side going on for ever, and with any layer of under 8.5 Å between them as it is. No layer has free carriers. The defect has the lowest form that a search found near its site, from starts that were built by rule or proposed by learned potentials. It's named as it was built, and its bonds show what it became. Only a few of the added and near atoms have a hole. Most near ones were picked for a bond to an added atom or for the largest change of their potential in our DFT code, so they aren't typical. Each charge has the spin that a search for lower electronic states found in our DFT code, and keeps it with the hole. Of the charges that stayed at the defect, those given are up to three that HSE06 has lowest as the Fermi level crosses the gap of Si₀.₇₅Ge₀.₂₅, with the one at its top, and the neutral one of a bare O vacancy. None under −4 was tried, and those over +4 only for some impurities and added protons. The defect's own images are removed by that model too, with static permittivities, and its cell is lined up with the clean stack at the far atoms. Each binding energy is calculated as a difference from the same line in a gas, and put on an absolute scale by the measured O 1s at 539.9 eV in H₂O (as given in Huang, J. Chem. Theory Comput., 20, 7990, 2024). A shift uses no measured value. The valence edge of Si₀.₇₅Ge₀.₂₅ is its bulk's, at the layer's middle in the clean stack, in each functional's own bands, and a crystal's includes spin–orbit coupling. Its distance from this cell's last filled level is our DFT code's, with r²SCAN's for PBEsol. A measurement from the Fermi level is higher by that level's height over the edge. Against measurements, this study's HSE06 values (r²SCAN's at metals) were off on average by 0.32 eV (28.4%) in 55 shifts of atoms at interfaces or defects (with the right sign in 50 of the 51 of 0.3 eV or more), 0.33 eV (12.1%) in 16 shifts between layers (with the right sign in 16 of the 16 of 0.3 eV or more) and 0.42 eV (42% of a typical shift of 1 eV) in 38 lines counted from another element's or from a metal's Fermi level. Our marks are 25% with nine right signs in ten for each of the first two groups, and 0.5 eV for the third. By those, the first misses. Without GeO₂'s values, whose miss led us to change Ge's PAW file, the first group was 0.29 eV (26.6%) off, and the first misses. 49 more measured values have no calculated one. A measured peak's assignment to a bonding is itself often inferred, and some were measured on another shell, as Ga's and Ge's 3d. Of the shifts in the first two groups, O's 12 were 0.50 eV (32.1%) off. As a test of the frozen core, HSE06's shifts between gas molecules were set against all-electron ΔSCF in PySCF: O 1s was, on average over 15 shifts, 0.02 eV (1%) off. Each value is one atom's, in one small model, and atoms of one bonding differ by a few tenths of an eV in a glass. The core is frozen but for the hole."], "members": [{"member": "a dangling bond on Si, backed by three O, with B in place of the Si (built at H127 and Si126), 4.1 Å into the amorphous SiO₂ from interface 2: O204, bonded to the added B, with bonds to one B and one Si", "HSE06": 0.3, "r²SCAN": 0.29, "PBEsol": 0.29}, {"member": "a dangling bond on Si, backed by three O, with B in place of the Si (built at H127 and Si126), 4.1 Å into the amorphous SiO₂ from interface 2: O208, bonded to the added B, with bonds to one B and one Si", "HSE06": 0.26, "r²SCAN": 0.24, "PBEsol": 0.24}, {"member": "a dangling bond on Si, backed by three O, with Cl (built at H127), 4.6 Å into the amorphous SiO₂ from interface 2: O204, 2.2 Å from the defect's centre, with bonds to two Si", "HSE06": 0.2, "r²SCAN": 0.19, "PBEsol": 0.18}, {"member": "a dangling bond on Si, backed by three O, with OH (built at H127), 4.5 Å into the amorphous SiO₂ from interface 2: O164, 2.7 Å from the defect's centre, with bonds to two Si", "HSE06": 0.35, "r²SCAN": 0.36, "PBEsol": 0.36}, {"member": "a dangling bond on Si, backed by three O, with P in place of the Si (built at H127 and Si126), 4.3 Å into the amorphous SiO₂ from interface 2: O172, bonded to the added P, with bonds to one P and one Si", "HSE06": 0.0, "r²SCAN": 0.01, "PBEsol": 0.02}, {"member": "a dangling bond on Si, backed by three O, with P in place of the Si (built at H127 and Si126), 4.3 Å into the amorphous SiO₂ from interface 2: O208, bonded to the added P, with bonds to one P and one Si", "HSE06": 0.0, "r²SCAN": 0.01, "PBEsol": 0.01}], "agreement": {"margin": 0.1, "all methods": {"on_each_member's_sign": {"agree": 4, "disagree": 0, "too_close_to_tell": 2}, "on_each_pair's_order": {"agree": 9, "disagree": 0, "too_close_to_tell": 6}}, "r²SCAN against HSE06": {"on_each_member's_sign": {"agree": 4, "disagree": 0, "too_close_to_tell": 2}, "on_each_pair's_order": {"agree": 9, "disagree": 0, "too_close_to_tell": 6}, "mean_difference": -0.00167, "mean_absolute_difference_as_percent_of_the_mean_size": 6.3, "mean_absolute_difference_in_changes_between_members_as_percent_of_their_mean_size": 8.5}, "PBEsol against HSE06": {"on_each_member's_sign": {"agree": 4, "disagree": 0, "too_close_to_tell": 2}, "on_each_pair's_order": {"agree": 9, "disagree": 0, "too_close_to_tell": 6}, "mean_difference": -0.00167, "mean_absolute_difference_as_percent_of_the_mean_size": 8.1, "mean_absolute_difference_in_changes_between_members_as_percent_of_their_mean_size": 11.4}}}, {"quantity": "the change that the defect makes in an atom's Si 2p binding energy, in eV, with the defect in charge 0", "methods_and_checks": ["XPS binding energies by ΔSCF in VASP 6.6.1, with plane waves to 420 eV and PAW potentials, in the screened hybrid HSE06, the meta-GGA r²SCAN and the GGA PBEsol, each self-consistent. A binding energy is the total energy with one core electron taken from one atom, less the ground state's, with the atoms held. The valence electrons relax about the hole. The hole is spherical and has no spin, and the other core electrons are frozen, so there are no multiplets, spin–orbit splittings, satellites or widths. The structures were relaxed beforehand in our DFT code's HSE06. The runs have the one k-point (¼, ¼, ¼). The electron leaves the cell, and the hole's periodic images are removed by this study's own solution of Komsa and Pasquarello's model, with the layers' calculated optical permittivities. That leaves a lone hole at its nearest interface, with the thick layer on each side going on for ever, and with any layer of under 8.5 Å between them as it is. No layer has free carriers. The defect has the lowest form that a search found near its site, from starts that were built by rule or proposed by learned potentials. It's named as it was built, and its bonds show what it became. Only a few of the added and near atoms have a hole. Most near ones were picked for a bond to an added atom or for the largest change of their potential in our DFT code, so they aren't typical. Each charge has the spin that a search for lower electronic states found in our DFT code, and keeps it with the hole. Of the charges that stayed at the defect, those given are up to three that HSE06 has lowest as the Fermi level crosses the gap of Si₀.₇₅Ge₀.₂₅, with the one at its top, and the neutral one of a bare O vacancy. None under −4 was tried, and those over +4 only for some impurities and added protons. The defect's own images are removed by that model too, with static permittivities, and its cell is lined up with the clean stack at the far atoms. Each binding energy is calculated as a difference from the same line in a gas, and put on an absolute scale by the measured Si 2p at 107.3 eV in SiH₄ (as given in Ozaki, arXiv:1607.05544, 2016). A shift uses no measured value. The valence edge of Si₀.₇₅Ge₀.₂₅ is its bulk's, at the layer's middle in the clean stack, in each functional's own bands, and a crystal's includes spin–orbit coupling. Its distance from this cell's last filled level is our DFT code's, with r²SCAN's for PBEsol. A measurement from the Fermi level is higher by that level's height over the edge. Against measurements, this study's HSE06 values (r²SCAN's at metals) were off on average by 0.32 eV (28.4%) in 55 shifts of atoms at interfaces or defects (with the right sign in 50 of the 51 of 0.3 eV or more), 0.33 eV (12.1%) in 16 shifts between layers (with the right sign in 16 of the 16 of 0.3 eV or more) and 0.42 eV (42% of a typical shift of 1 eV) in 38 lines counted from another element's or from a metal's Fermi level. Our marks are 25% with nine right signs in ten for each of the first two groups, and 0.5 eV for the third. By those, the first misses. Without GeO₂'s values, whose miss led us to change Ge's PAW file, the first group was 0.29 eV (26.6%) off, and the first misses. 49 more measured values have no calculated one. A measured peak's assignment to a bonding is itself often inferred, and some were measured on another shell, as Ga's and Ge's 3d. Of the shifts in the first two groups, Si's 36 were 0.20 eV (10.8%) off. As a test of the frozen core, HSE06's shifts between gas molecules were set against all-electron ΔSCF in PySCF: Si 2p was, on average over 5 shifts, 0.26 eV (12%) too large. Each value is one atom's, in one small model, and atoms of one bonding differ by a few tenths of an eV in a glass. The core is frozen but for the hole."], "members": [{"member": "a dangling bond on Si, backed by three O, with Cl (built at H127), 4.6 Å into the amorphous SiO₂ from interface 2: Si126, bonded to the added Cl, with bonds to three O and one Cl", "HSE06": 0.55, "r²SCAN": 0.54, "PBEsol": 0.49}, {"member": "a dangling bond on Si, backed by three O, with OH (built at H127), 4.5 Å into the amorphous SiO₂ from interface 2: Si126, bonded to the added O, with bonds to four O", "HSE06": 0.26, "r²SCAN": 0.26, "PBEsol": 0.22}], "agreement": {"margin": 0.1, "all methods": {"on_each_member's_sign": {"agree": 2, "disagree": 0}, "on_each_pair's_order": {"agree": 1, "disagree": 0}}, "r²SCAN against HSE06": {"on_each_member's_sign": {"agree": 2, "disagree": 0}, "on_each_pair's_order": {"agree": 1, "disagree": 0}, "mean_difference": -0.005, "mean_absolute_difference_as_percent_of_the_mean_size": 1.2, "mean_absolute_difference_in_changes_between_members_as_percent_of_their_mean_size": 3.4}, "PBEsol against HSE06": {"on_each_member's_sign": {"agree": 2, "disagree": 0}, "on_each_pair's_order": {"agree": 1, "disagree": 0}, "mean_difference": -0.05, "mean_absolute_difference_as_percent_of_the_mean_size": 12.3, "mean_absolute_difference_in_changes_between_members_as_percent_of_their_mean_size": 6.9}}}]}